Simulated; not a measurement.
{"material": "amorphous Ti₀.₆Ta₀.₄O₂.₂ on GaN", "family": "amorphous insulators on GaN and silicon carbide", "design": {"channel": "GaN", "host": "Ti", "guest": "Ta", "share": 0.4, "nitrogen": 0}, "what": "one periodic stack of amorphous Ti₀.₆Ta₀.₄O₂.₂ and GaN(0001), with two interfaces", "formula": "Ga120Ta14Ti21H18N120O86", "method": "Quenched from the melt with the learned potential PET-MAD, and partly relaxed in r²SCAN with the channel's inner planes held. The barriers use this stack's line-up, HSE06 edges for the channel, and dielectric-dependent PBE0 edges for the vibrating glass. The channel is two mirrored halves, whose backs are capped with hydrogen and face each other across a gap.", "check_against_measurements": {"summary": "Barriers for holes were compared with 18 photoemission values from three groups, mostly of simple oxides on GaN. A change of insulator within one group's values was 0.63 eV off, against 1.03 eV for predicting no change, but among the metal oxides alone it was hardly better than predicting no change. Barriers for electrons failed the same check (1.6 eV off, no better than no change), and oxynitrides, the interface's own dipole and the other properties are unchecked.", "properties": {"barrier for holes": {"bar": "missed, with an error in a change of 0.63 eV, where 0.5 was allowed and predicting no change gives 1.03", "least_change_taken_as_resolved": "0.65 eV"}}, "failed": {"barrier for electrons": "an error in a change of 1.63 eV, against a bar of 0.50 and 1.60 for predicting no change"}}, "known_limit": "Against 12 measured cases on GaN and SiC, ten of this method's conduction edges were within about 0.8 eV, as often high as low. MgO's was about 3 eV too low, and that of an oxide of Al and Ti 1.5 eV too high. So a change in the barrier for electrons between insulators was no better than predicting none.", "caveats": ["By our own rule, a cell is partly crystallised if its cations' strongest Bragg peak is over half a perfect crystal's. Glassy ones have 0.15 to 0.4 of it, and some lie between.", "The hybrid's gaps of these glasses can miss those of real films by about 2 eV either way. Silica's is 9.9 eV against a measured 8.9 (Afanas'ev and Stesmans, 2000), and MgO's barriers on GaN are 2.3 eV for holes and 0.1 for electrons, against a measured 1.2 and 2.8 (Supardan and colleagues, 2019)."], "against_photoemission": "This very pair wasn't compared. In the check's TiO₂ on GaN, the insulator's conduction edge over the channel's valence edge is 0.53 eV above one group's measured value, and the barrier for holes is 0.34 eV above one group's measured value. This design may miss by another amount.", "quench_ps": 13.8, "partly_crystallised": false, "strongest_bragg_peak_of_the_cations": 0.364, "barriers_ev": {"electrons": 0.877, "holes": 0.948}, "r2scan_gap_at_one_k_point_ev": 2.041, "largest_force_left_ev_angstrom": 0.045, "structure_from_learned_potential": {"lattice_angstrom": [[9.567, 5.524, 0.0], [-9.567, 5.524, 0.0], [0.0, 0.0, 47.385]], "sites_fractional": [["Ga", 0.0038, 0.5077, 0.5916], ["Ga", 0.1637, 0.8336, 0.5928], ["Ga", 0.001, 0.0018, 0.5882], ["Ga", 0.1639, 0.3324, 0.5915], ["Ga", 0.3367, 0.6684, 0.5907], ["Ga", 0.3347, 0.1656, 0.5937], ["Ga", 0.4895, 0.4905, 0.5948], ["Ga", 0.6683, 0.8331, 0.5935], ["Ga", 0.5038, 0.0036, 0.5919], ["Ga", 0.6708, 0.3329, 0.5926], ["Ga", 0.8251, 0.6579, 0.594], ["Ga", 0.8355, 0.172, 0.5911], ["N", 0.1727, 0.6733, 0.578], ["N", 0.3328, 0.9989, 0.5793], ["N", 0.1724, 0.1712, 0.5777], ["N", 0.3306, 0.4981, 0.5781], ["N", 0.504, 0.8358, 0.5792], ["N", 0.5018, 0.3313, 0.5799], ["N", 0.6586, 0.6608, 0.5805], ["N", 0.8317, 0.0013, 0.5785], ["N", 0.669, 0.1688, 0.5774], ["N", 0.8338, 0.4995, 0.5782], ["N", 0.9927, 0.8275, 0.5791], ["N", 0.0018, 0.3392, 0.5781], ["Ga", 0.1676, 0.6677, 0.5372], ["Ga", 0.3333, 1.0, 0.5379], ["Ga", 0.1689, 0.1685, 0.5369], ["Ga", 0.3335, 0.4995, 0.5374], ["Ga", 0.5011, 0.834, 0.5377], ["Ga", 0.5004, 0.3332, 0.5383], ["Ga", 0.6652, 0.6653, 0.5386], ["Ga", 0.832, 0.9999, 0.5372], ["Ga", 0.667, 0.1675, 0.537], ["Ga", 0.8331, 0.4998, 0.5374], ["Ga", 0.9986, 0.8311, 0.5375], ["Ga", 0.0004, 0.3345, 0.5371], ["N", 0.0, 0.5, 0.5238], ["N", 0.1667, 0.8333, 0.5238], ["N", 0.0, 0.0, 0.5238], ["N", 0.1667, 0.3333, 0.5238], ["N", 0.3333, 0.6667, 0.5238], ["N", 0.3333, 0.1667, 0.5238], ["N", 0.5, 0.5, 0.5238], ["N", 0.6667, 0.8333, 0.5238], ["N", 0.5, 0.0, 0.5238], ["N", 0.6667, 0.3333, 0.5238], ["N", 0.8333, 0.6667, 0.5238], ["N", 0.8333, 0.1667, 0.5238], ["Ga", 0.0, 0.5, 0.4825], ["Ga", 0.1667, 0.8333, 0.4825], ["Ga", 0.0, 0.0, 0.4825], ["Ga", 0.1667, 0.3333, 0.4825], ["Ga", 0.3333, 0.6667, 0.4825], ["Ga", 0.3333, 0.1667, 0.4825], ["Ga", 0.5, 0.5, 0.4825], ["Ga", 0.6667, 0.8333, 0.4825], ["Ga", 0.5, 0.0, 0.4825], ["Ga", 0.6667, 0.3333, 0.4825], ["Ga", 0.8333, 0.6667, 0.4825], ["Ga", 0.8333, 0.1667, 0.4825], ["N", 0.1667, 0.6667, 0.469], ["N", 0.3333, 1.0, 0.469], ["N", 0.1667, 0.1667, 0.469], ["N", 0.3333, 0.5, 0.469], ["N", 0.5, 0.8333, 0.469], ["N", 0.5, 0.3333, 0.469], ["N", 0.6667, 0.6667, 0.469], ["N", 0.8333, 1.0, 0.469], ["N", 0.6667, 0.1667, 0.469], ["N", 0.8333, 0.5, 0.469], ["N", 0.0, 0.8333, 0.469], ["N", 1.0, 0.3333, 0.469], ["Ga", 0.1667, 0.6667, 0.4277], ["Ga", 0.3333, 1.0, 0.4277], ["Ga", 0.1667, 0.1667, 0.4277], ["Ga", 0.3333, 0.5, 0.4277], ["Ga", 0.5, 0.8333, 0.4277], ["Ga", 0.5, 0.3333, 0.4277], ["Ga", 0.6667, 0.6667, 0.4277], ["Ga", 0.8333, 1.0, 0.4277], ["Ga", 0.6667, 0.1667, 0.4277], ["Ga", 0.8333, 0.5, 0.4277], ["Ga", 0.0, 0.8333, 0.4277], ["Ga", 1.0, 0.3333, 0.4277], ["N", 0.0, 0.5, 0.4142], ["N", 0.1667, 0.8333, 0.4142], ["N", 0.0, 0.0, 0.4142], ["N", 0.1667, 0.3333, 0.4142], ["N", 0.3333, 0.6667, 0.4142], ["N", 0.3333, 0.1667, 0.4142], ["N", 0.5, 0.5, 0.4142], ["N", 0.6667, 0.8333, 0.4142], ["N", 0.5, 0.0, 0.4142], ["N", 0.6667, 0.3333, 0.4142], ["N", 0.8333, 0.6667, 0.4142], ["N", 0.8333, 0.1667, 0.4142], ["Ga", 0.0, 0.5, 0.3729], ["Ga", 0.1667, 0.8333, 0.3729], ["Ga", 0.0, 0.0, 0.3729], ["Ga", 0.1667, 0.3333, 0.3729], ["Ga", 0.3333, 0.6667, 0.3729], ["Ga", 0.3333, 0.1667, 0.3729], ["Ga", 0.5, 0.5, 0.3729], ["Ga", 0.6667, 0.8333, 0.3729], ["Ga", 0.5, 0.0, 0.3729], ["Ga", 0.6667, 0.3333, 0.3729], ["Ga", 0.8333, 0.6667, 0.3729], ["Ga", 0.8333, 0.1667, 0.3729], ["N", 0.1667, 0.6667, 0.3594], ["N", 0.3333, 1.0, 0.3594], ["N", 0.1667, 0.1667, 0.3594], ["N", 0.3333, 0.5, 0.3594], ["N", 0.5, 0.8333, 0.3594], ["N", 0.5, 0.3333, 0.3594], ["N", 0.6667, 0.6667, 0.3594], ["N", 0.8333, 1.0, 0.3594], ["N", 0.6667, 0.1667, 0.3594], ["N", 0.8333, 0.5, 0.3594], ["N", 0.0, 0.8333, 0.3594], ["N", 1.0, 0.3333, 0.3594], ["H", 0.3333, 1.0, 0.3378], ["H", 0.1667, 0.1667, 0.3378], ["H", 0.3333, 0.5, 0.3378], ["H", 0.5, 0.8333, 0.3378], ["H", 0.6667, 0.6667, 0.3378], ["H", 0.6667, 0.1667, 0.3378], ["H", 0.8333, 0.5, 0.3378], ["H", 0.0, 0.8333, 0.3378], ["H", 1.0, 0.3333, 0.3378], ["Ga", 0.9962, 0.4997, 0.0008], ["Ga", 0.1667, 0.8401, 0.9986], ["Ga", 0.9979, 0.9985, 0.9996], ["Ga", 0.1657, 0.3345, 0.9976], ["Ga", 0.3344, 0.6688, 0.0019], ["Ga", 0.3358, 0.1688, 0.001], ["Ga", 0.5006, 0.5033, 0.0016], ["Ga", 0.667, 0.8358, 0.0012], ["Ga", 0.5032, 0.0033, 0.9996], ["Ga", 0.6702, 0.3383, 0.9991], ["Ga", 0.8328, 0.6688, 0.0016], ["Ga", 0.8351, 0.1663, 0.0016], ["N", 0.1653, 0.6699, 0.0119], ["N", 0.3366, 0.0018, 0.0133], ["N", 0.1656, 0.1677, 0.0122], ["N", 0.33, 0.498, 0.0136], ["N", 0.501, 0.8369, 0.0142], ["N", 0.5029, 0.3369, 0.014], ["N", 0.6654, 0.6691, 0.0145], ["N", 0.834, 0.9994, 0.0146], ["N", 0.6693, 0.1717, 0.0132], ["N", 0.8319, 0.5027, 0.0144], ["N", 0.0009, 0.835, 0.0142], ["N", 0.0017, 0.3348, 0.0133], ["Ga", 0.1662, 0.6676, 0.0542], ["Ga", 0.3339, 0.9999, 0.0545], ["Ga", 0.1662, 0.167, 0.054], ["Ga", 0.3324, 0.4988, 0.0547], ["Ga", 0.5008, 0.8344, 0.0551], ["Ga", 0.501, 0.3339, 0.0548], ["Ga", 0.6666, 0.6671, 0.0553], ["Ga", 0.8337, 0.9995, 0.0552], ["Ga", 0.6668, 0.1676, 0.0545], ["Ga", 0.8325, 0.5, 0.0551], ["Ga", 0.0005, 0.8339, 0.0548], ["Ga", 0.0009, 0.3335, 0.0546], ["N", 0.0, 0.5, 0.0683], ["N", 0.1667, 0.8333, 0.0683], ["N", 0.0, 0.0, 0.0683], ["N", 0.1667, 0.3333, 0.0683], ["N", 0.3333, 0.6667, 0.0683], ["N", 0.3333, 0.1667, 0.0683], ["N", 0.5, 0.5, 0.0683], ["N", 0.6667, 0.8333, 0.0683], ["N", 0.5, 0.0, 0.0683], ["N", 0.6667, 0.3333, 0.0683], ["N", 0.8333, 0.6667, 0.0683], ["N", 0.8333, 0.1667, 0.0683], ["Ga", 0.0, 0.5, 0.1096], ["Ga", 0.1667, 0.8333, 0.1096], ["Ga", 0.0, 0.0, 0.1096], ["Ga", 0.1667, 0.3333, 0.1096], ["Ga", 0.3333, 0.6667, 0.1096], ["Ga", 0.3333, 0.1667, 0.1096], ["Ga", 0.5, 0.5, 0.1096], ["Ga", 0.6667, 0.8333, 0.1096], ["Ga", 0.5, 0.0, 0.1096], ["Ga", 0.6667, 0.3333, 0.1096], ["Ga", 0.8333, 0.6667, 0.1096], ["Ga", 0.8333, 0.1667, 0.1096], ["N", 0.1667, 0.6667, 0.1231], ["N", 0.3333, 1.0, 0.1231], ["N", 0.1667, 0.1667, 0.1231], ["N", 0.3333, 0.5, 0.1231], ["N", 0.5, 0.8333, 0.1231], ["N", 0.5, 0.3333, 0.1231], ["N", 0.6667, 0.6667, 0.1231], ["N", 0.8333, 1.0, 0.1231], ["N", 0.6667, 0.1667, 0.1231], ["N", 0.8333, 0.5, 0.1231], ["N", 0.0, 0.8333, 0.1231], ["N", 1.0, 0.3333, 0.1231], ["Ga", 0.1667, 0.6667, 0.1644], ["Ga", 0.3333, 1.0, 0.1644], ["Ga", 0.1667, 0.1667, 0.1644], ["Ga", 0.3333, 0.5, 0.1644], ["Ga", 0.5, 0.8333, 0.1644], ["Ga", 0.5, 0.3333, 0.1644], ["Ga", 0.6667, 0.6667, 0.1644], ["Ga", 0.8333, 1.0, 0.1644], ["Ga", 0.6667, 0.1667, 0.1644], ["Ga", 0.8333, 0.5, 0.1644], ["Ga", 0.0, 0.8333, 0.1644], ["Ga", 1.0, 0.3333, 0.1644], ["N", 0.0, 0.5, 0.1779], ["N", 0.1667, 0.8333, 0.1779], ["N", 0.0, 0.0, 0.1779], ["N", 0.1667, 0.3333, 0.1779], ["N", 0.3333, 0.6667, 0.1779], ["N", 0.3333, 0.1667, 0.1779], ["N", 0.5, 0.5, 0.1779], ["N", 0.6667, 0.8333, 0.1779], ["N", 0.5, 0.0, 0.1779], ["N", 0.6667, 0.3333, 0.1779], ["N", 0.8333, 0.6667, 0.1779], ["N", 0.8333, 0.1667, 0.1779], ["Ga", 0.0, 0.5, 0.2192], ["Ga", 0.1667, 0.8333, 0.2192], ["Ga", 0.0, 0.0, 0.2192], ["Ga", 0.1667, 0.3333, 0.2192], ["Ga", 0.3333, 0.6667, 0.2192], ["Ga", 0.3333, 0.1667, 0.2192], ["Ga", 0.5, 0.5, 0.2192], ["Ga", 0.6667, 0.8333, 0.2192], ["Ga", 0.5, 0.0, 0.2192], ["Ga", 0.6667, 0.3333, 0.2192], ["Ga", 0.8333, 0.6667, 0.2192], ["Ga", 0.8333, 0.1667, 0.2192], ["N", 0.1667, 0.6667, 0.2328], ["N", 0.3333, 1.0, 0.2328], ["N", 0.1667, 0.1667, 0.2328], ["N", 0.3333, 0.5, 0.2328], ["N", 0.5, 0.8333, 0.2328], ["N", 0.5, 0.3333, 0.2328], ["N", 0.6667, 0.6667, 0.2328], ["N", 0.8333, 1.0, 0.2328], ["N", 0.6667, 0.1667, 0.2328], ["N", 0.8333, 0.5, 0.2328], ["N", 0.0, 0.8333, 0.2328], ["N", 1.0, 0.3333, 0.2328], ["H", 0.3333, 1.0, 0.2543], ["H", 0.1667, 0.1667, 0.2543], ["H", 0.3333, 0.5, 0.2543], ["H", 0.5, 0.8333, 0.2543], ["H", 0.6667, 0.6667, 0.2543], ["H", 0.6667, 0.1667, 0.2543], ["H", 0.8333, 0.5, 0.2543], ["H", 0.0, 0.8333, 0.2543], ["H", 1.0, 0.3333, 0.2543], ["Ti", 0.7487, 0.4758, 0.6584], ["Ti", 0.593, 0.3432, 0.7768], ["Ta", 0.9944, 0.1197, 0.8013], ["O", 0.3612, 0.1966, 0.9627], ["O", 0.9798, 0.9774, 0.9606], ["Ta", 0.7306, 0.8788, 0.6701], ["O", 0.3087, 0.6735, 0.7221], ["O", 0.621, 0.9274, 0.8546], ["Ta", 0.2648, 0.4972, 0.6528], ["O", 0.1697, 0.8869, 0.9613], ["O", 0.5508, 0.0207, 0.6835], ["O", 0.7004, 0.2823, 0.683], ["O", 0.6682, 0.6899, 0.9138], ["O", 0.175, 0.2129, 0.8182], ["O", 0.6902, 0.1196, 0.7362], ["O", 0.942, 0.4694, 0.9639], ["O", 0.548, 0.0334, 0.6293], ["O", 0.546, 0.7668, 0.6866], ["O", 0.2749, 0.8073, 0.6768], ["O", 0.9442, 0.9834, 0.6704], ["O", 0.5403, 0.0103, 0.9613], ["O", 0.0348, 0.0473, 0.6256], ["O", 0.3617, 0.5104, 0.9189], ["O", 0.5902, 0.5037, 0.7813], ["O", 0.6872, 0.3229, 0.6318], ["O", 0.7386, 0.2132, 0.9199], ["O", 0.9662, 0.8527, 0.9149], ["O", 0.5798, 0.293, 0.7414], ["O", 0.2715, 0.017, 0.9074], ["O", 0.0722, 0.5244, 0.7633], ["O", 0.5638, 0.8277, 0.7513], ["Ti", 0.5617, 0.5973, 0.6951], ["Ti", 0.7966, 0.6514, 0.885], ["O", 0.072, 0.8583, 0.68], ["O", 0.8256, 0.6883, 0.9633], ["O", 0.0443, 0.4335, 0.9158], ["Ti", 0.4061, 0.8473, 0.7021], ["Ti", 0.2325, 0.5338, 0.7461], ["O", 0.6953, 0.8348, 0.6325], ["Ta", 0.9343, 0.0451, 0.8761], ["O", 0.3696, 0.4734, 0.682], ["Ti", 0.3842, 0.2898, 0.6611], ["O", 0.4109, 0.4231, 0.6306], ["O", 0.7824, 0.603, 0.6313], ["O", 0.5264, 0.8339, 0.9179], ["Ta", 0.551, 0.1594, 0.71], ["O", 0.2816, 0.3435, 0.879], ["Ta", 0.6161, 0.8145, 0.8841], ["O", 0.4693, 0.3268, 0.9081], ["O", 0.1412, 0.8508, 0.6315], ["O", 0.1707, 0.3527, 0.7357], ["Ta", 0.2673, 0.1033, 0.8151], ["O", 0.9163, 0.5789, 0.6785], ["O", 0.3259, 0.1395, 0.6332], ["Ta", 0.5643, 0.6602, 0.77], ["Ta", 0.6866, 0.039, 0.9378], ["Ta", 0.9622, 0.4458, 0.7947], ["O", 0.9003, 0.0998, 0.8412], ["Ti", 0.9787, 0.1673, 0.6553], ["O", 0.5921, 0.4634, 0.6754], ["Ti", 0.2852, 0.1589, 0.887], ["O", 0.353, 0.65, 0.6294], ["O", 0.3542, 0.1617, 0.8508], ["O", 0.6381, 0.5244, 0.8703], ["O", 0.9878, 0.2997, 0.8031], ["O", 0.5504, 0.5811, 0.7313], ["Ta", 0.0896, 0.6874, 0.6604], ["Ti", 0.9444, 0.8409, 0.7747], ["Ti", 0.0416, 0.7332, 0.8284], ["O", 0.4069, 0.9794, 0.7253], ["O", 0.428, 0.1998, 0.689], ["Ti", 0.6783, 0.1527, 0.6526], ["O", 0.8917, 0.92, 0.8111], ["O", 0.7695, 0.3786, 0.7902], ["O", 0.1953, 0.9088, 0.8237], ["O", 0.1828, 0.1759, 0.9221], ["O", 0.8281, 0.1291, 0.9635], ["Ti", 0.7158, 0.9063, 0.8222], ["O", 0.0515, 0.5713, 0.8246], ["O", 0.1036, 0.0651, 0.719], ["O", 0.7633, 0.741, 0.69], ["O", 0.1515, 0.5483, 0.6714], ["O", 0.0996, 0.0496, 0.8707], ["O", 0.836, 0.9804, 0.7182], ["O", 0.7802, 0.0688, 0.6699], ["O", 0.1531, 0.3427, 0.9585], ["Ti", 0.4922, 0.6691, 0.9416], ["O", 0.5094, 0.5086, 0.9618], ["Ti", 0.0394, 0.1806, 0.7229], ["O", 0.8373, 0.534, 0.909], ["Ti", 0.1341, 0.9785, 0.9347], ["O", 0.4288, 0.1967, 0.7936], ["O", 0.3727, 0.6725, 0.9641], ["Ti", 0.9654, 0.8862, 0.7068], ["O", 0.7902, 0.8335, 0.8673], ["O", 0.9513, 0.1244, 0.7613], ["O", 0.4762, 0.6416, 0.8712], ["O", 0.197, 0.1906, 0.6684], ["O", 0.03, 0.576, 0.6277], ["Ta", 0.8734, 0.4091, 0.9283], ["Ti", 0.5018, 0.3441, 0.9461], ["O", 0.1302, 0.3376, 0.6315], ["Ti", 0.4565, 0.4775, 0.8863], ["O", 0.9374, 0.7009, 0.8593], ["Ta", 0.1639, 0.3417, 0.9193], ["O", 0.661, 0.351, 0.9594], ["O", 0.366, 0.5736, 0.7728], ["O", 0.0034, 0.212, 0.8959], ["O", 0.67, 0.8325, 0.9611], ["O", 0.015, 0.2522, 0.6882], ["O", 0.1042, 0.0231, 0.7843], ["O", 0.7691, 0.8064, 0.7649], ["O", 0.8538, 0.2003, 0.6299], ["O", 0.9769, 0.8042, 0.7388], ["Ta", 0.735, 0.9938, 0.7505], ["O", 0.7841, 0.9755, 0.9088], ["Ti", 0.1344, 0.0095, 0.6512], ["Ti", 0.8286, 0.8176, 0.9419], ["O", 0.742, 0.0249, 0.7934], ["O", 0.5935, 0.7401, 0.8084], ["O", 0.9436, 0.7036, 0.7961]]}, "structure_after_r2scan": {"lattice_angstrom": [[9.567, 5.524, 0.0], [-9.567, 5.524, 0.0], [0.0, 0.0, 47.385]], "sites_fractional": [["Ga", 0.0047, 0.5064, 0.5914], ["Ga", 0.1647, 0.8324, 0.5928], ["Ga", 0.0018, 0.001, 0.5887], ["Ga", 0.1647, 0.331, 0.5915], ["Ga", 0.3375, 0.6664, 0.5908], ["Ga", 0.3355, 0.1643, 0.5934], ["Ga", 0.4902, 0.4886, 0.5948], ["Ga", 0.6692, 0.8314, 0.5934], ["Ga", 0.5047, 0.0022, 0.592], ["Ga", 0.6718, 0.3315, 0.5928], ["Ga", 0.8259, 0.6568, 0.5938], ["Ga", 0.836, 0.1709, 0.5914], ["N", 0.1736, 0.6723, 0.5781], ["N", 0.334, 0.9978, 0.5793], ["N", 0.173, 0.1698, 0.5778], ["N", 0.3314, 0.4965, 0.5782], ["N", 0.5047, 0.8342, 0.5793], ["N", 0.5029, 0.3301, 0.5799], ["N", 0.6595, 0.6594, 0.5803], ["N", 0.8328, 0.0004, 0.5787], ["N", 0.67, 0.1678, 0.5775], ["N", 0.8347, 0.4983, 0.5782], ["N", 0.9939, 0.8272, 0.5792], ["N", 0.0026, 0.3378, 0.5782], ["Ga", 0.1679, 0.6678, 0.5372], ["Ga", 0.3335, 0.9998, 0.5379], ["Ga", 0.1689, 0.1683, 0.537], ["Ga", 0.3335, 0.4993, 0.5374], ["Ga", 0.5011, 0.8338, 0.5377], ["Ga", 0.5006, 0.3331, 0.5383], ["Ga", 0.6652, 0.6651, 0.5385], ["Ga", 0.8322, 0.9999, 0.5373], ["Ga", 0.6672, 0.1674, 0.5371], ["Ga", 0.8331, 0.4996, 0.5375], ["Ga", 0.9986, 0.8311, 0.5376], ["Ga", 0.0005, 0.3343, 0.5372], ["N", 0.0, 0.5, 0.5238], ["N", 0.1667, 0.8333, 0.5238], ["N", 0.0, 0.0, 0.5238], ["N", 0.1667, 0.3333, 0.5238], ["N", 0.3333, 0.6667, 0.5238], ["N", 0.3333, 0.1667, 0.5238], ["N", 0.5, 0.5, 0.5238], ["N", 0.6667, 0.8333, 0.5238], ["N", 0.5, 0.0, 0.5238], ["N", 0.6667, 0.3333, 0.5238], ["N", 0.8333, 0.6667, 0.5238], ["N", 0.8333, 0.1667, 0.5238], ["Ga", 0.0, 0.5, 0.4825], ["Ga", 0.1667, 0.8333, 0.4825], ["Ga", 0.0, 0.0, 0.4825], ["Ga", 0.1667, 0.3333, 0.4825], ["Ga", 0.3333, 0.6667, 0.4825], ["Ga", 0.3333, 0.1667, 0.4825], ["Ga", 0.5, 0.5, 0.4825], ["Ga", 0.6667, 0.8333, 0.4825], ["Ga", 0.5, 0.0, 0.4825], ["Ga", 0.6667, 0.3333, 0.4825], ["Ga", 0.8333, 0.6667, 0.4825], ["Ga", 0.8333, 0.1667, 0.4825], ["N", 0.1667, 0.6667, 0.469], ["N", 0.3333, 1.0, 0.469], ["N", 0.1667, 0.1667, 0.469], ["N", 0.3333, 0.5, 0.469], ["N", 0.5, 0.8333, 0.469], ["N", 0.5, 0.3333, 0.469], ["N", 0.6667, 0.6667, 0.469], ["N", 0.8333, 1.0, 0.469], ["N", 0.6667, 0.1667, 0.469], ["N", 0.8333, 0.5, 0.469], ["N", 0.0, 0.8333, 0.469], ["N", 1.0, 0.3333, 0.469], ["Ga", 0.1667, 0.6667, 0.4277], ["Ga", 0.3333, 1.0, 0.4277], ["Ga", 0.1667, 0.1667, 0.4277], ["Ga", 0.3333, 0.5, 0.4277], ["Ga", 0.5, 0.8333, 0.4277], ["Ga", 0.5, 0.3333, 0.4277], ["Ga", 0.6667, 0.6667, 0.4277], ["Ga", 0.8333, 1.0, 0.4277], ["Ga", 0.6667, 0.1667, 0.4277], ["Ga", 0.8333, 0.5, 0.4277], ["Ga", 0.0, 0.8333, 0.4277], ["Ga", 1.0, 0.3333, 0.4277], ["N", 0.0, 0.5, 0.4142], ["N", 0.1667, 0.8333, 0.4142], ["N", 0.0, 0.0, 0.4142], ["N", 0.1667, 0.3333, 0.4142], ["N", 0.3333, 0.6667, 0.4142], ["N", 0.3333, 0.1667, 0.4142], ["N", 0.5, 0.5, 0.4142], ["N", 0.6667, 0.8333, 0.4142], ["N", 0.5, 0.0, 0.4142], ["N", 0.6667, 0.3333, 0.4142], ["N", 0.8333, 0.6667, 0.4142], ["N", 0.8333, 0.1667, 0.4142], ["Ga", 0.0, 0.5, 0.3729], ["Ga", 0.1667, 0.8333, 0.3729], ["Ga", 0.0, 0.0, 0.3729], ["Ga", 0.1667, 0.3333, 0.3729], ["Ga", 0.3333, 0.6667, 0.3729], ["Ga", 0.3333, 0.1667, 0.3729], ["Ga", 0.5, 0.5, 0.3729], ["Ga", 0.6667, 0.8333, 0.3729], ["Ga", 0.5, 0.0, 0.3729], ["Ga", 0.6667, 0.3333, 0.3729], ["Ga", 0.8333, 0.6667, 0.3729], ["Ga", 0.8333, 0.1667, 0.3729], ["N", 0.1667, 0.6667, 0.3594], ["N", 0.3333, 1.0, 0.3594], ["N", 0.1667, 0.1667, 0.3594], ["N", 0.3333, 0.5, 0.3594], ["N", 0.5, 0.8333, 0.3594], ["N", 0.5, 0.3333, 0.3594], ["N", 0.6667, 0.6667, 0.3594], ["N", 0.8333, 1.0, 0.3594], ["N", 0.6667, 0.1667, 0.3594], ["N", 0.8333, 0.5, 0.3594], ["N", 0.0, 0.8333, 0.3594], ["N", 1.0, 0.3333, 0.3594], ["H", 0.3333, 1.0, 0.3378], ["H", 0.1667, 0.1667, 0.3378], ["H", 0.3333, 0.5, 0.3378], ["H", 0.5, 0.8333, 0.3378], ["H", 0.6667, 0.6667, 0.3378], ["H", 0.6667, 0.1667, 0.3378], ["H", 0.8333, 0.5, 0.3378], ["H", 0.0, 0.8333, 0.3378], ["H", 1.0, 0.3333, 0.3378], ["Ga", 0.9947, 0.4984, 0.0002], ["Ga", 0.1647, 0.8387, 0.9984], ["Ga", 0.9954, 0.9964, 0.9993], ["Ga", 0.1637, 0.3327, 0.9976], ["Ga", 0.3321, 0.6671, 0.002], ["Ga", 0.3348, 0.1678, 0.0009], ["Ga", 0.4989, 0.5019, 0.0014], ["Ga", 0.6646, 0.8339, 0.0009], ["Ga", 0.5009, 0.0015, 0.9994], ["Ga", 0.6693, 0.3371, 0.999], ["Ga", 0.8313, 0.6679, 0.0008], ["Ga", 0.833, 0.1646, 0.0011], ["N", 0.1634, 0.6687, 0.0119], ["N", 0.3346, 0.0004, 0.0131], ["N", 0.164, 0.1658, 0.012], ["N", 0.3286, 0.4964, 0.0136], ["N", 0.4995, 0.8354, 0.0141], ["N", 0.5025, 0.3361, 0.0139], ["N", 0.6644, 0.6681, 0.0143], ["N", 0.832, 0.9982, 0.0142], ["N", 0.6675, 0.17, 0.013], ["N", 0.831, 0.5021, 0.014], ["N", 0.9987, 0.8334, 0.0139], ["N", 0.9997, 0.3332, 0.0131], ["Ga", 0.1657, 0.6674, 0.0542], ["Ga", 0.3336, 0.9997, 0.0544], ["Ga", 0.1659, 0.1667, 0.054], ["Ga", 0.3322, 0.4985, 0.0548], ["Ga", 0.5006, 0.8343, 0.0551], ["Ga", 0.5011, 0.3339, 0.0548], ["Ga", 0.6666, 0.667, 0.0551], ["Ga", 0.8335, 0.9995, 0.055], ["Ga", 0.6666, 0.1674, 0.0544], ["Ga", 0.8324, 0.5001, 0.0548], ["Ga", 1.0, 0.8335, 0.0547], ["Ga", 0.0005, 0.3333, 0.0545], ["N", 0.0, 0.5, 0.0683], ["N", 0.1667, 0.8333, 0.0683], ["N", 0.0, 0.0, 0.0683], ["N", 0.1667, 0.3333, 0.0683], ["N", 0.3333, 0.6667, 0.0683], ["N", 0.3333, 0.1667, 0.0683], ["N", 0.5, 0.5, 0.0683], ["N", 0.6667, 0.8333, 0.0683], ["N", 0.5, 0.0, 0.0683], ["N", 0.6667, 0.3333, 0.0683], ["N", 0.8333, 0.6667, 0.0683], ["N", 0.8333, 0.1667, 0.0683], ["Ga", 0.0, 0.5, 0.1096], ["Ga", 0.1667, 0.8333, 0.1096], ["Ga", 0.0, 0.0, 0.1096], ["Ga", 0.1667, 0.3333, 0.1096], ["Ga", 0.3333, 0.6667, 0.1096], ["Ga", 0.3333, 0.1667, 0.1096], ["Ga", 0.5, 0.5, 0.1096], ["Ga", 0.6667, 0.8333, 0.1096], ["Ga", 0.5, 0.0, 0.1096], ["Ga", 0.6667, 0.3333, 0.1096], ["Ga", 0.8333, 0.6667, 0.1096], ["Ga", 0.8333, 0.1667, 0.1096], ["N", 0.1667, 0.6667, 0.1231], ["N", 0.3333, 1.0, 0.1231], ["N", 0.1667, 0.1667, 0.1231], ["N", 0.3333, 0.5, 0.1231], ["N", 0.5, 0.8333, 0.1231], ["N", 0.5, 0.3333, 0.1231], ["N", 0.6667, 0.6667, 0.1231], ["N", 0.8333, 1.0, 0.1231], ["N", 0.6667, 0.1667, 0.1231], ["N", 0.8333, 0.5, 0.1231], ["N", 0.0, 0.8333, 0.1231], ["N", 1.0, 0.3333, 0.1231], ["Ga", 0.1667, 0.6667, 0.1644], ["Ga", 0.3333, 1.0, 0.1644], ["Ga", 0.1667, 0.1667, 0.1644], ["Ga", 0.3333, 0.5, 0.1644], ["Ga", 0.5, 0.8333, 0.1644], ["Ga", 0.5, 0.3333, 0.1644], ["Ga", 0.6667, 0.6667, 0.1644], ["Ga", 0.8333, 1.0, 0.1644], ["Ga", 0.6667, 0.1667, 0.1644], ["Ga", 0.8333, 0.5, 0.1644], ["Ga", 0.0, 0.8333, 0.1644], ["Ga", 1.0, 0.3333, 0.1644], ["N", 0.0, 0.5, 0.1779], ["N", 0.1667, 0.8333, 0.1779], ["N", 0.0, 0.0, 0.1779], ["N", 0.1667, 0.3333, 0.1779], ["N", 0.3333, 0.6667, 0.1779], ["N", 0.3333, 0.1667, 0.1779], ["N", 0.5, 0.5, 0.1779], ["N", 0.6667, 0.8333, 0.1779], ["N", 0.5, 0.0, 0.1779], ["N", 0.6667, 0.3333, 0.1779], ["N", 0.8333, 0.6667, 0.1779], ["N", 0.8333, 0.1667, 0.1779], ["Ga", 0.0, 0.5, 0.2192], ["Ga", 0.1667, 0.8333, 0.2192], ["Ga", 0.0, 0.0, 0.2192], ["Ga", 0.1667, 0.3333, 0.2192], ["Ga", 0.3333, 0.6667, 0.2192], ["Ga", 0.3333, 0.1667, 0.2192], ["Ga", 0.5, 0.5, 0.2192], ["Ga", 0.6667, 0.8333, 0.2192], ["Ga", 0.5, 0.0, 0.2192], ["Ga", 0.6667, 0.3333, 0.2192], ["Ga", 0.8333, 0.6667, 0.2192], ["Ga", 0.8333, 0.1667, 0.2192], ["N", 0.1667, 0.6667, 0.2328], ["N", 0.3333, 1.0, 0.2328], ["N", 0.1667, 0.1667, 0.2328], ["N", 0.3333, 0.5, 0.2328], ["N", 0.5, 0.8333, 0.2328], ["N", 0.5, 0.3333, 0.2328], ["N", 0.6667, 0.6667, 0.2328], ["N", 0.8333, 1.0, 0.2328], ["N", 0.6667, 0.1667, 0.2328], ["N", 0.8333, 0.5, 0.2328], ["N", 0.0, 0.8333, 0.2328], ["N", 1.0, 0.3333, 0.2328], ["H", 0.3333, 1.0, 0.2543], ["H", 0.1667, 0.1667, 0.2543], ["H", 0.3333, 0.5, 0.2543], ["H", 0.5, 0.8333, 0.2543], ["H", 0.6667, 0.6667, 0.2543], ["H", 0.6667, 0.1667, 0.2543], ["H", 0.8333, 0.5, 0.2543], ["H", 0.0, 0.8333, 0.2543], ["H", 1.0, 0.3333, 0.2543], ["Ti", 0.7528, 0.4738, 0.6579], ["Ti", 0.5924, 0.3303, 0.778], ["Ta", 0.9932, 0.1081, 0.8027], ["O", 0.3645, 0.1955, 0.9628], ["O", 0.9685, 0.9701, 0.9604], ["Ta", 0.7323, 0.8702, 0.67], ["O", 0.3085, 0.6654, 0.7225], ["O", 0.6093, 0.9155, 0.854], ["Ta", 0.2683, 0.492, 0.6529], ["O", 0.1591, 0.8802, 0.961], ["O", 0.5545, 0.0136, 0.6837], ["O", 0.7043, 0.2748, 0.6835], ["O", 0.6529, 0.6771, 0.9132], ["O", 0.1744, 0.2022, 0.8194], ["O", 0.693, 0.1076, 0.7363], ["O", 0.9436, 0.4681, 0.9631], ["O", 0.5524, 0.0298, 0.6291], ["O", 0.5477, 0.7583, 0.6865], ["O", 0.2806, 0.8018, 0.6763], ["O", 0.9463, 0.9746, 0.6704], ["O", 0.5301, 0.0029, 0.961], ["O", 0.0362, 0.0462, 0.6261], ["O", 0.3503, 0.5024, 0.9191], ["O", 0.5888, 0.4906, 0.7816], ["O", 0.6883, 0.3194, 0.632], ["O", 0.726, 0.2035, 0.9192], ["O", 0.952, 0.8598, 0.9124], ["O", 0.581, 0.2809, 0.7423], ["O", 0.2628, 0.0042, 0.9078], ["O", 0.0716, 0.5143, 0.7651], ["O", 0.5679, 0.8166, 0.751], ["Ti", 0.5638, 0.5893, 0.6955], ["Ti", 0.7826, 0.6392, 0.8846], ["O", 0.0774, 0.8556, 0.6805], ["O", 0.8188, 0.6844, 0.9622], ["O", 0.0287, 0.4138, 0.9149], ["Ti", 0.4088, 0.8393, 0.7022], ["Ti", 0.2321, 0.5277, 0.7471], ["O", 0.6971, 0.8285, 0.6323], ["Ta", 0.9308, 0.022, 0.878], ["O", 0.373, 0.4683, 0.6822], ["Ti", 0.3885, 0.2835, 0.6607], ["O", 0.4126, 0.4194, 0.6306], ["O", 0.7845, 0.6006, 0.6311], ["O", 0.5101, 0.8207, 0.9175], ["Ta", 0.553, 0.1521, 0.7103], ["O", 0.2698, 0.332, 0.8805], ["Ta", 0.6018, 0.8041, 0.8838], ["O", 0.4624, 0.3202, 0.9086], ["O", 0.1425, 0.8467, 0.6316], ["O", 0.1733, 0.3487, 0.736], ["Ta", 0.2669, 0.093, 0.8169], ["O", 0.9194, 0.5762, 0.6785], ["O", 0.3299, 0.137, 0.6328], ["Ta", 0.5656, 0.6484, 0.7704], ["Ta", 0.6766, 0.0316, 0.9376], ["Ta", 0.9616, 0.4355, 0.7965], ["O", 0.8976, 0.0807, 0.8432], ["Ti", 0.9809, 0.1605, 0.6552], ["O", 0.5943, 0.457, 0.675], ["Ti", 0.2846, 0.1524, 0.8877], ["O", 0.3527, 0.6445, 0.6294], ["O", 0.358, 0.1588, 0.8523], ["O", 0.6247, 0.5126, 0.8698], ["O", 0.9838, 0.2865, 0.8047], ["O", 0.5523, 0.5704, 0.7317], ["Ta", 0.093, 0.6817, 0.6605], ["Ti", 0.9473, 0.8312, 0.7755], ["Ti", 0.0394, 0.722, 0.8297], ["O", 0.4083, 0.9714, 0.7251], ["O", 0.4324, 0.1926, 0.6888], ["Ti", 0.6811, 0.1463, 0.6531], ["O", 0.8899, 0.9078, 0.8113], ["O", 0.7695, 0.3689, 0.7912], ["O", 0.1941, 0.8983, 0.8259], ["O", 0.1782, 0.1644, 0.9232], ["O", 0.8191, 0.1259, 0.9629], ["Ti", 0.7132, 0.8938, 0.8232], ["O", 0.0504, 0.5612, 0.8266], ["O", 0.1065, 0.0613, 0.719], ["O", 0.7657, 0.7331, 0.6901], ["O", 0.1525, 0.5415, 0.6713], ["O", 0.1019, 0.0425, 0.8703], ["O", 0.84, 0.9705, 0.7188], ["O", 0.7828, 0.0599, 0.6697], ["O", 0.1467, 0.3342, 0.9585], ["Ti", 0.4799, 0.6606, 0.9413], ["O", 0.5048, 0.5048, 0.9617], ["Ti", 0.0422, 0.176, 0.7237], ["O", 0.8276, 0.5238, 0.9088], ["Ti", 0.1256, 0.9718, 0.934], ["O", 0.4274, 0.1835, 0.795], ["O", 0.3623, 0.6653, 0.9641], ["Ti", 0.9677, 0.8806, 0.7076], ["O", 0.7737, 0.8174, 0.8667], ["O", 0.9543, 0.1143, 0.7624], ["O", 0.4623, 0.6302, 0.8706], ["O", 0.2008, 0.1833, 0.6685], ["O", 0.0308, 0.5711, 0.6278], ["Ta", 0.8615, 0.3989, 0.9287], ["Ti", 0.5023, 0.3432, 0.9462], ["O", 0.133, 0.3332, 0.6316], ["Ti", 0.4467, 0.4712, 0.8866], ["O", 0.9238, 0.6895, 0.859], ["Ta", 0.1524, 0.3294, 0.9193], ["O", 0.6638, 0.3493, 0.959], ["O", 0.3678, 0.5663, 0.7731], ["O", 0.9919, 0.1872, 0.898], ["O", 0.6617, 0.8274, 0.9608], ["O", 0.0185, 0.243, 0.6886], ["O", 0.105, 0.0131, 0.7857], ["O", 0.7707, 0.791, 0.7653], ["O", 0.8559, 0.1962, 0.6301], ["O", 0.984, 0.8006, 0.7394], ["Ta", 0.7384, 0.9841, 0.7512], ["O", 0.7667, 0.9597, 0.909], ["Ti", 0.1349, 0.0031, 0.6518], ["Ti", 0.818, 0.8149, 0.9418], ["O", 0.7426, 0.0132, 0.7941], ["O", 0.5944, 0.7282, 0.8088], ["O", 0.9485, 0.6928, 0.7965]]}, "definitions": "The barrier for holes is the channel's valence edge less the insulator's, and that for electrons is the insulator's conduction edge less the channel's. By our own rule, the glass's valence edge passes over one filled level for every 20 anions, which in oxides usually puts it 0.2 to 0.7 eV under the highest, and with nitrogen can put it further. Its conduction edge passes over up to as many empty levels that are spread over fewer than ten atoms.", "run_times": ["r²SCAN and HSE06 on the channel's crystal (4 atoms): 11 s on 16 vCPUs (Intel Xeon).", "melt, quench and vibrations of the glass with PET-MAD, 6 runs (96 atoms): 2,387 to 5,076 s each on 4 vCPUs (AMD EPYC).", "r²SCAN relaxation of the glass in the DFT code, 6 runs (96 atoms): 138 to 1,057 s each on 16 vCPUs (AMD EPYC, Intel Xeon).", "levels of the glass in the DFT code, once with HSE06 and twice with dielectric-dependent PBE0, 6 runs (96 atoms): 223 to 655 s each on 16 vCPUs (AMD EPYC, Intel Xeon).", "melt and quench of the insulator on the channel with PET-MAD, 10 runs (289 atoms): 790 to 1,932 s each on 16 vCPUs (AMD EPYC, Intel Xeon).", "r²SCAN relaxation of the stack in the DFT code, 10 runs (379 atoms): 419 to 1,369 s each on 16 vCPUs (AMD EPYC, Intel Xeon)."]}